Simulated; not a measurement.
{"property": "capture of carriers at a defect's level", "host": "α-quartz SiO₂", "formula": "SiO2", "space_group": "P3_221", "defect": "Cd on a site of Si", "symbol": "Cd_Si", "level": "(0/-1)", "series": ["Capture at the levels of Cd_Si in α-quartz SiO₂", "Capture at the (0/-1) level of Cd_Si in α-quartz SiO₂, alone and with a neighbouring defect", "Capture at the (0/-1) level of defects on a site of Si in α-quartz SiO₂", "Capture at the (0/-1) level of Cd on a cation's site, in several hosts"], "method": "Every value is calculated by DFT, and not measured, in our plane-wave PAW DFT code. Each is under its method's name: the screened hybrid HSE06; DD-r²SCAN, which is r²SCAN with a share of 1/ε∞ = 0.417 of unscreened exact exchange; the middle-range hybrid HISS; or plain r²SCAN, whose gap is too narrow. The cell has 144 sites, on r²SCAN's lattice, with one mean-value k-point and smooth cutoffs centred on 510 eV (HSE06 and HISS) and 540 eV (DD-r²SCAN and r²SCAN). Each charge's start came from a search of many sites, shapes and spins in r²SCAN and HSE06. HSE06 relaxed those starts. To find two states that a downhill path joins, one charge's structure is then given the other charge and relaxed. Each method relaxed both states at those spins, and followed each along the line through the minima, with closed shells kept unpolarised. Lower electronic states were searched for at both minima's structures, and not at the other points. The points take a looser SCF tolerance than the default, which moved a test's energy by under 0.2 meV. Where the carrier leaves its orbital on the defect, the difference of the two curves is extended as a straight line. Levels have Kumagai and Oba's correction (Phys. Rev. B 89, 195205), and count from that method's own band edges. The ions beyond the cell are added, as a second vibration that a point charge displaces, to the relaxation energies, Huang–Rhys factors, light, barriers and cross-sections. Cross-sections follow Alkauskas, Yan and Van de Walle (Phys. Rev. B 90, 075202), on each method's anharmonic curves. All take HSE06's electron–phonon coupling with the bands within 26 meV of the edge, uncorrected for the cell's charge, and a point charge's Sommerfeld factor at HSE06's harmonic mean mass. That analysis is by our own code. There is no spin–orbit coupling, dispersion term, vibrational entropy or narrowing of the gap by vibrations.", "lab_check": {"result": "This kind missed most of the marks that were set before it was compared with measurements. Only its levels passed. The figures are HSE06's, mostly for Si, Ge and GaN, and no gate oxide or silicon nitride was checked.", "levels": "Passed in HSE06 and DD-r²SCAN, and missed in the other two. 55 of 57 were found, and missed by 0.13 eV on average (10% of the gap), and by up to 0.67. DD-r²SCAN's missed by 0.13, HISS's by 0.18 and r²SCAN's by 0.28. Differences within a host missed by 0.14 eV, which is 90% of their mean size, though those over 0.2 eV had the right sign in 93% of pairs. The only three in oxides (Ga₂O₃ and ZnO) were all about 0.4 eV too shallow (34 to 71% of their depth). HSE06's gaps of GaN and AlN are 8% too narrow, and the other hybrids' 5 to 16% too wide. Oxides' gaps may be further off.", "relaxation_energies": "Missed. 20 were too large by 0.17 eV on average (53% of the measured mean), as an offset and not a factor, and the other hybrids' were larger still. In GaN about 0.07 eV of that comes from how the measured ones are defined. Changes within a host were good to 28%, and those over 0.1 eV had the right sign in 96% of pairs. Ten phonon energies were 37% too low, largely as they leave out the ions beyond the cell.", "light": "Missed. All 16 energies were too low, by 0.45 eV on average (17%; DD-r²SCAN's missed by 12% and HISS's by 11%) and by up to 1.3 in ZnO, though changes over 0.2 eV within a host all had the right sign. Ten widths in GaN were within 11% on average, but their order was unreliable.", "cross_sections": "Missed badly. 30 of 44 got a value. The 16 that release under three times their relaxation energy were off by a median factor of 10, and by up to 10⁵. The other 14 were off by a median factor of about 6,000, and by up to 10¹⁰ or more, nearly all too low, as were all 7 at attractive centres.", "barriers": "Missed. The cross-sections' own had a value for only 11, which missed by 0.02 eV on average, or as much as their size. Of the 16 classical barriers on the curves, 8 were under 0.1 eV, and the rest were 0.12 to 2.3 eV. So a high barrier or a small cross-section here doesn't show that the real capture is slow."}, "known_error": "A random sample, of 69 levels of 25 defects, was repeated in HSE06 in a cell about twice as large, at one k-point. In gaps over 2 eV the levels moved by 0.3% of the gap on average, the relaxation energies by 1.5% of their mean and the barriers by 5% of theirs. In narrower gaps those were 1.3%, 7% and 27%, the last mostly in a few cases. Cross-sections typically moved under twofold, but at worst by over 10⁵ (in Ge). By the later, fuller set of those repeats, about one in nine distances between the minima, and one in seven Huang–Rhys factors, moved by 10% or more. Searching 26 crossings in all coordinates changed their barriers by about 20% of their mean, and lowered 5 by over 0.1 eV. In a small cell, VASP's HSE06 repeated 172 sums of the two relaxation energies to 0.3% of their mean in the wider gaps, and to 0.5% in the narrower. In one more it ended in another electronic state, and was 55% higher. A barrier that rests on an extended curve is rough. Searching 47 defects again, with three times the random moves, found a state that was over 0.1 eV lower at 5 of their 154 stable charges (3%), all in oxides.", "definitions": "Q is the mass-weighted distance along the straight line from the higher charge's minimum (x = 0) to the lower's (x = 1). A charge's relaxation energy is its energy at the other's structure above its own minimum. Its phonon energy is from the cell's curvature along Q about that minimum, and its Huang–Rhys factor counts the phonons in its relaxation. A barrier on the curves is the least classical energy at which the two states meet, with the carrier at its band's edge. Tunnelling or a crossing off the line can make a real activation energy far lower, and a repulsive centre's field adds to it. Marcus's is (released − λ)²/4λ, for the mean relaxation energy λ, where the two are within twofold. A capture is inverted if it releases more than the final charge's relaxation energy. Light's energies are vertical ones, between the level and that band's edge. They're given where they lie in the gap and both charges keep the carrier on the defect, and don't show that it glows. A width is at half height, for a Gaussian. It takes one vibration along the line for all those in the cell, and so is narrower than they would give wherever soft and stiff ones both take part. A cross-section is for direct capture by many phonons alone, into one final structure, and is the coefficient over √(3kT/m), with the density-of-states mass. It leaves out capture through excited or hydrogen-like states, other vibrations, Auger capture and light, so a real one can be far larger. The carrier is taken to be in its band, though many oxides trap holes by themselves. A host's atom between the sites, with an empty site beside it, has sometimes just swung aside by about 1 Å, with its bonds whole. A small v is a vacancy.", "notes_with_values_in_HSE06_unless_they_name_another_method": ["Some of these results are doubtful; see the notes after them."], "band_gap_eV": {"HSE06": 7.82, "DD-r²SCAN": 10.58, "HISS": 8.97, "r²SCAN": 6.61}, "level_above_valence_band_eV": {"HSE06": 2.85, "DD-r²SCAN": 4.12, "HISS": 3.42, "r²SCAN": 1.49}, "distance_between_the_minima_u½Å": {"HSE06": 16.26, "DD-r²SCAN": 16.42, "HISS": 16.26, "r²SCAN": 18.71}, "longest_move_of_an_atom_Å": {"HSE06": 1.73, "DD-r²SCAN": 1.72, "HISS": 1.74, "r²SCAN": 1.9}, "part_of_each_relaxation_energy_from_ions_beyond_the_cell_eV": 0.33, "states": [{"charge": 0, "net_spin_μB": 0, "structure_in_HSE06": "One O lies between the sites, with 2 Si at 1.63 to 1.65 Å. One O lies between the sites, with 1 O at 1.44 Å, 1 Si at 1.70 Å and 1 Cd at 2.39 Å. One Cd lies between the sites, with 4 O at 2.04 to 2.39 Å. A 2-fold site of O is empty, 1.05 Å from the O, 3.55 Å from the O and 3.97 Å from the Cd. A 4-fold site of Si is empty, 3.12 Å from the O, 1.52 Å from the O and 1.36 Å from the Cd. A 2-fold site of O is empty, 1.65 Å from the O, 1.29 Å from the O and 1.74 Å from the Cd.", "relaxation_energy_eV": {"HSE06": 2.71, "DD-r²SCAN": 4.05, "HISS": 3.77, "r²SCAN": 1.1}, "phonon_energy_meV": {"HSE06": 46, "DD-r²SCAN": 48, "HISS": 50, "r²SCAN": 31}, "Huang_Rhys_factor": {"HSE06": 55.0, "DD-r²SCAN": 80.0, "HISS": 72.0, "r²SCAN": 28.0}}, {"charge": -1, "net_spin_μB": 1, "structure_in_HSE06": "One Cd lies 0.49 Å from a 4-fold site of Si, with 4 O at 2.02 to 2.28 Å.", "relaxation_energy_eV": {"HSE06": 4.77, "DD-r²SCAN": 5.65, "HISS": 5.35, "r²SCAN": 4.81}, "phonon_energy_meV": {"HSE06": 24, "DD-r²SCAN": 24, "HISS": 24, "r²SCAN": 29}, "Huang_Rhys_factor": {"HSE06": 190.0, "DD-r²SCAN": 230.0, "HISS": 210.0, "r²SCAN": 160.0}}], "electron_capture": {"reaction": "Cd_Si(0) + e⁻ → Cd_Si(-1)", "centre": "neutral", "energy_released_eV": {"HSE06": 4.97, "DD-r²SCAN": 6.46, "HISS": 5.56, "r²SCAN": 5.11}, "barrier_rests_on_an_extended_curve_in": "HSE06, DD-r²SCAN, HISS and r²SCAN", "barrier_on_the_curves_eV": {"HSE06": "0.0 to 0.1, by where the extension begins", "DD-r²SCAN": "0.1 to 0.5, by where the extension begins", "HISS": "0.0 to 0.2, by where the extension begins", "r²SCAN": "0.0 to 0.1, by where the extension begins"}, "Marcus's_barrier_eV": {"HSE06": 0.1, "DD-r²SCAN": 0.13, "HISS": 0.05}, "emitted_light_eV": {"HSE06": 0.2, "DD-r²SCAN": 0.81, "HISS": 0.2, "r²SCAN": 0.31}, "absorbed_light_that_frees_the_carrier_eV": {"HSE06": 7.68, "DD-r²SCAN": 10.5, "r²SCAN": 6.22}, "no_cross_section": "No usable electron–phonon coupling was obtained."}, "hole_capture": {"reaction": "Cd_Si(-1) + h⁺ → Cd_Si(0)", "centre": "attractive", "energy_released_eV": {"HSE06": 2.85, "DD-r²SCAN": 4.12, "HISS": 3.42, "r²SCAN": 1.49}, "barrier_rests_on_an_extended_curve_in": "DD-r²SCAN and r²SCAN", "barrier_on_the_curves_eV": {"HSE06": 0.02, "DD-r²SCAN": 1.46, "HISS": 0.09, "r²SCAN": "0.0 to over 2.5, by where the extension begins"}, "Marcus's_barrier_eV": {"HSE06": 0.05, "DD-r²SCAN": 0.03, "HISS": 0.07}, "emitted_light_eV": {"HSE06": 0.14, "DD-r²SCAN": 0.08, "r²SCAN": 0.39}, "absorbed_light_that_frees_the_carrier_eV": {"HSE06": 7.62, "DD-r²SCAN": 9.77, "HISS": 8.77, "r²SCAN": 6.3}, "doubts_on_the_cross_section": "The coupling was taken at a minimum beyond the stretch over which the curves follow one orbital, so it may be another orbital's. A value over 1.0e-14 cm² passes what s-wave scattering allows at 300 K, so it only shows that the capture is very fast.", "direct_multiphonon_cross_section_at_300_K_cm²": {"HSE06": 1.5e-11, "DD-r²SCAN": "under 1e-24", "HISS": 3.6e-12}, "in_HSE06": {"coupling_eV_per_u½Å": 0.0088, "coupling_taken_at": "Cd_Si(0)", "Sommerfeld_factor_at_300_K": 63.0, "coefficient_at_300_K_cm³_per_s": 8.6e-05, "cross_section_cm²": {"150 K": 3.2e-11, "450 K": 9.6e-12}, "its_activation_energy_near_300_K_eV": -0.03}}, "agreement_between_methods": {"the_level_lies": {"in the gap's lower half": "HSE06, DD-r²SCAN, HISS and r²SCAN"}, "the_electron's_capture_is": {"inverted": "HSE06, DD-r²SCAN, HISS and r²SCAN"}, "the_hole's_capture_is": {"inverted": "HSE06, DD-r²SCAN and r²SCAN", "not inverted": "HISS"}, "range_of_λ_among_the_hybrids_as_percent_of_its_mean": 25}, "atoms_in_HSE06": {"orbital_that_takes_the_carrier": "By Löwdin's projections at x = 0.5 and one k-point, which can make like atoms differ, it has 44% on O3 (mostly p), 20% on O1 (mostly p), 9% on O5 (mostly p) and 8% on O6 (mostly p), and 1% on the half of the atoms that is furthest from the defect.", "bonds_and_near_distances_that_change_most_Å_from_0_to_-1": ["O3–O1 1.441 → 3.362", "O3–Cd1 3.057 → 2.277", "O7–Cd1 2.387 → 3.131", "O1–Cd1 2.391 → 2.019", "Si2–O1 1.701 → 1.560", "Si3–O3 1.705 → 1.645"], "columns": "atom | place at x = 0, in Å from the defect's middle | move to x = 1, in Å | moments at x = 0 and 1, in μB | Bader charges likewise", "nearest_atoms": ["O1 | -1.15 0.14 0.93 | 1.53 0.50 -0.64 | 0.00 0.02 | -0.85 -1.52", "Cd1 | -0.86 0.65 -1.39 | -0.39 -0.50 0.59 | 0.00 0.04 | 1.36 1.36", "O2 | 1.43 -0.31 0.17 | 1.12 -0.32 0.64 | 0.00 0.00 | -1.67 -1.68", "Si1 | 2.96 -0.17 -0.43 | 0.42 0.07 -0.04 | 0.00 0.00 | 3.35 3.34", "O3 | -2.22 -0.83 0.92 | -0.43 0.10 -0.15 | 0.00 0.74 | -0.79 -0.95", "Si2 | 0.41 -0.34 1.43 | 0.67 0.10 -0.04 | 0.00 0.00 | 3.33 3.33", "O4 | 4.08 -0.03 0.71 | 0.81 0.19 -0.65 | 0.00 0.00 | -1.68 -1.68", "O5 | -1.50 -1.21 -1.95 | -0.23 -0.12 -0.17 | 0.00 0.01 | -1.51 -1.51", "O6 | -2.51 1.78 -0.95 | -0.07 -0.05 0.04 | 0.00 0.08 | -1.50 -1.49", "O7 | 0.96 0.69 -2.93 | 0.01 0.00 0.00 | 0.00 0.00 | -1.65 -1.68", "Si3 | -3.81 -0.33 1.28 | -0.33 0.05 0.02 | 0.00 0.04 | 3.33 3.33"]}, "curves_in_HSE06": {"columns": "x | Q in u½Å | the cell's energy in eV above its own minimum, of Cd_Si(0) | of Cd_Si(-1). Brackets mark a point that the curve leaves out, as one charge's electrons are changing their state there or before it, and a dash one that wasn't obtained.", "points": ["-0.17 | -2.81 | 2.638 | –", "-0.13 | -2.18 | 1.433 | –", "-0.09 | -1.52 | 0.625 | (5.418)", "-0.06 | -0.99 | 0.242 | (4.990)", "0.00 | 0.00 | 0.000 | (4.442)", "0.10 | 1.63 | 0.436 | 2.827", "0.20 | 3.25 | 1.357 | 1.811", "0.30 | 4.88 | 2.358 | 1.468", "0.40 | 6.50 | 3.106 | 1.457", "0.50 | 8.13 | 3.483 | 1.505", "0.60 | 9.76 | 3.511 | 1.414", "0.70 | 11.38 | 3.258 | 1.093", "0.80 | 13.01 | 2.858 | 0.616", "0.90 | 14.63 | 2.505 | 0.181", "1.00 | 16.26 | 2.374 | 0.000", "1.09 | 17.74 | 2.572 | 0.178", "1.17 | 18.95 | 3.001 | 0.613", "1.25 | 20.27 | 3.755 | 1.410", "1.33 | 21.62 | (4.826) | 2.615"]}, "repeats": {"HSE06_in_72_sites_at_one_k_point": {"note": "An atom ended 0.6 Å from its start.", "level_above_valence_band_eV": 2.64, "distance_u½Å": 19.19, "relaxation_energies_eV": [2.09, 4.72], "barriers_eV": {"electron": 0.0, "hole": "not found, as too few points count"}}, "HSE06_in_288_sites_at_one_k_point": {"note": "An atom ended 0.7 Å from its start.", "level_above_valence_band_eV": 2.79, "distance_u½Å": 16.38, "relaxation_energies_eV": [2.67, 4.85], "barriers_eV": {"electron": "0.0 to 0.1, by where the extension begins", "hole": 0.01}, "cross_sections_at_300_K_cm²": {"hole": 1.8e-11}}, "hole's_barrier_in_HSE06_by_a_search_in_all_coordinates_eV": "It gave no result."}, "host_crystal": {"primitive_cell_Å": ["4.9192 0.0000 0.0000", "-2.4596 4.2602 0.0000", "0.0000 0.0000 5.4160"], "supercell_matrix": [[-2, 1, 0], [-2, -3, 0], [2, 1, 2]], "nearest_image_Å": 13, "means_over_directions_in_r²SCAN": {"optical_permittivity": 2.4, "static_permittivity": 4.5, "mean_longitudinal_optical_phonon_meV": 124}, "masses_of_one_band_and_valley_in_HSE06": {"electron": {"density_of_states": 0.49, "harmonic_mean": 0.49}, "hole": {"density_of_states": 4.2, "harmonic_mean": 3.0}}}, "notes_on_the_results": {"notes_with_values_in_HSE06_unless_they_name_another_method": ["In Cd_Si(0), Cd has left its site.", "At the other charge's structure Cd_Si(0) has a lower electronic state than the one whose values are given: by 1.18 eV in HSE06 (net spin 2 μB), 2.50 eV in DD-r²SCAN (net spin 2 μB), 1.98 eV in HISS (net spin 2 μB) and 0.24 eV in r²SCAN (net spin 2 μB).", "In HSE06, DD-r²SCAN, HISS and r²SCAN the carrier changes its orbital on the defect between the minima. The curves keep to one orbital, so barriers beyond that change are less sure.", "In HSE06, HISS and r²SCAN a curve has a hump between the minima, so the straight line is a poor path, and its barriers, phonon energies and cross-sections may be far off.", "In DD-r²SCAN an atom moves by over 0.6 Å, so one straight vibration describes the change only roughly.", "In r²SCAN an atom ended over 0.25 Å from its start, so the values are for another structure than HSE06's.", "A level that involves a strongly relaxed state can depend on the cell. "]}, "run_times": ["HSE06 relaxation and search for lower electronic states in our DFT code, 3 runs (144 atoms): 21 to 47 s each on one H200.", "HSE06 in our DFT code: both charges' relaxations, the points of both curves, and the searches for lower electronic states, 3 runs (72 to 288 atoms): 160 to 655 s each on one H200.", "HSE06 relaxation of the perfect supercell, and band edges in the primitive cell, in our DFT code, 3 runs (72 to 288 atoms): 14 to 18 s each on one H200.", "HSE06 electron–phonon couplings with the band edges in our DFT code, 2 runs (144 to 288 atoms): 48 to 145 s each on one H200.", "DD-r²SCAN in our DFT code: both charges' relaxations, the points of both curves, and the searches for lower electronic states (144 atoms): 370 s on one H200.", "DD-r²SCAN relaxation of the perfect supercell, and band edges in the primitive cell, in our DFT code (144 atoms): 14 s on one H200.", "HISS in our DFT code: both charges' relaxations, the points of both curves, and the searches for lower electronic states (144 atoms): 343 s on one H200.", "HISS relaxation of the perfect supercell, and band edges in the primitive cell, in our DFT code (144 atoms): 24 s on one H200.", "r²SCAN in our DFT code: both charges' relaxations, the points of both curves, and the searches for lower electronic states (144 atoms): 865 s on 32 vCPUs (Intel Xeon).", "r²SCAN relaxation of the perfect supercell, and band edges in the primitive cell, in our DFT code (144 atoms): 10 s on 32 vCPUs (AMD EPYC).", "HSE06 search for the two states' crossing in all coordinates, in our DFT code (144 atoms): 1,045 s on one H200.", "two points in the RPA on HSE06's orbitals in our DFT code, in the small cell, 2 runs (72 atoms): 123 to 200 s each on one H200."]}